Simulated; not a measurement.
{"formula": "Ra2NpPuO6", "space_group": "Fm-3m", "property": "band gap", "method": {"name": "HSE06, without phonons or spin–orbit coupling", "program": "dft", "known_error": "We have no test on such magnets, and in our tests on four magnetic dioxides of actinides HSE06 missed the measured gap by 0.3 eV on average."}, "notes": ["Whether the gap is direct is judged in the zone of the magnetic cell, which is twice as large as the crystal's primitive cell and folds its bands.", "Spin–orbit coupling, which is left out, splits a partly filled f shell, and may change this gap markedly.", "The remaining notes are on the crystal's structure and ground state.", "Nearly all the compounds of Ra from which the hull is built are copies of like elements' compounds, so a missing competing phase is likelier than usual.", "A partly filled 5f shell has several states in r²SCAN, and a calculation can end in one that is up to 0.1 eV per atom above the lowest, with another gap and another ranking of the magnetic orders.", "The ground state's moments on neptunium and plutonium are the spins alone, without the orbital moments that spin–orbit coupling brings. The real moments on neptunium and plutonium, and their order, may be quite different, or they may vanish.", "r²SCAN puts the filled 5f levels of neptunium and plutonium too high and the empty ones too low, so the real gap may be much wider than r²SCAN's, as it was by 1.5 to 2 eV in our tests of three dioxides.", "r²SCAN can choose the wrong magnetic order, or give one to a crystal that really has none."], "caution": "Some of these results are doubtful; see the notes after them.", "structure": {"cell": {"a": 8.907}, "sites": [["Ra", "8c", 0.25, 0.25, 0.25], ["Np", "4a", 0, 0, 0], ["Pu", "4b", 0.5, 0.5, 0.5], ["O", "24e", 0.2503, 0, 0]], "relaxed_in": "r²SCAN", "starting_structure": "a guess, made by putting other elements into another crystal's structure, with its cell estimated from like compounds, by learned potentials and a fit to DFT's volumes"}, "values": {"band_gap_eV": 2.75, "gap_type": "direct", "least_direct_gap_eV": 2.75, "band_gap_with_spin_orbit_eV": null}, "ground_state": {"method": "r²SCAN", "program": "dft", "energy_above_hull_meV_per_atom": 11, "band_gap_eV": 0.69, "band_gap_with_spin_orbit_eV": 0.63, "magnetic_order": "antiferromagnetic", "kind_of_order_is_decided_in_this_method": false}, "notes_on_the_results": {"notes": ["HSE06's state is the lower of two that were found with the d or f orbitals filled differently, by 98 meV per atom.", "HSE06 with spin–orbit coupling isn't set up here for magnets. The change that the coupling makes in r²SCAN would leave a gap of 2.69 eV, but what it does to this partly filled shell there needn't hold in HSE06.", "The remaining notes are on the crystal's structure and ground state.", "The magnetic order is undecided, since the lowest states are too close to rank with confidence.", "The gap depends on the order: in r²SCAN and on the same k-points, another state, with a net moment of 7.0 μB per formula unit, has a gap that is 0.16 eV narrower.", "In its magnetic order, a distortion strains the crystal by up to 0.3% and shifts atoms by up to 0.05 Å, which is averaged out in the structure that is given.", "A run with spin–orbit coupling can settle in several states, so it was started both afresh and from the saved density of a run without the coupling. The start from the density gives the values with the coupling, since it ended 65 meV per Np or Pu atom below the fresh start, which had a gap of 0.56 eV. These starts can't rule out a still lower state. Each run that read the density was on the DFT code, and its time includes a repeat of the run that saved it."]}, "run_times": {"this_property": ["HSE06 single point with band energies, 2 runs (20 atoms, 16 k-points, bands at 3 k-points, spin-polarised): 3.9 to 5.7 min each on 32 vCPUs.", "PBEsol+U single point, 6 runs (20 atoms, 16 k-points, spin-polarised): 16 s to 3.5 min each on 4 vCPUs (Intel Xeon), summing to 9.8 min.", "PBEsol+U search for the lowest filling of the orbitals (20 atoms, 16 k-points, spin-polarised, light settings): 2.3 min on 4 vCPUs (Intel Xeon).", "Together these used 5.9 vCPU-hours."]}}